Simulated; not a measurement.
{"formula": "LuScS2Br2", "space_group": "Pmm2", "property": "relaxed structure and formation energy", "method": {"name": "r²SCAN+rVV10", "program": "dft", "known_error": "On layered crystals in our tests, it missed measured formation enthalpies by 0.08 eV per atom and volumes by 1.9% on average. Its competing phases and elements may have used any of our builds. Put on one zero, their energies agreed within 0.13 meV per atom in nine of ten, but about one magnetic run in fifty ended in another state."}, "notes": ["A learned potential took the relaxation's first steps, and DFT finished it. No distortion of lower symmetry was looked for, except any that an order of spins or orbitals brings, so the crystal may be unstable against one.", "The hull is built from a list of measured and predicted phases of these elements, in the same method. Most of those were relaxed by a learned potential and then loosely by DFT, which in a few left the potential's cell as it was.", "In our tests the cohesive energies of 22 transition metals missed by 0.4 eV per atom on average, and a compound carries its elements' errors in proportion.", "A label such as S1 counts that element's sites, in the structure's order.", "Our list of phases has no other structure of this formula, so none was compared.", "The gap in r²SCAN+rVV10 is typically 20 to 30% too narrow, by our tests."], "structure": {"cell": {"a": 3.84, "b": 5.181, "c": 7.977}, "sites": [["Lu", "1a", 0, 0, 0], ["Sc", "1d", 0.5, 0.5, 0.2643], ["S", "1b", 0, 0.5, 0.0465], ["S", "1c", 0.5, 0, 0.2309], ["Br", "1b", 0, 0.5, 0.4954], ["Br", "1c", 0.5, 0, 0.7559]], "relaxed_in": "r²SCAN+rVV10", "before_relaxation": {"source": "a calculated one from the Open Quantum Materials Database", "space_group": "Pmm2", "cell": {"a": 3.863, "b": 5.189, "c": 8.846}, "sites": [["Lu", "1a", 0, 0, 0], ["Sc", "1d", 0.5, 0.5, 0.2449], ["S", "1b", 0, 0.5, 0.0487], ["S", "1c", 0.5, 0, 0.2088], ["Br", "1b", 0, 0.5, 0.456], ["Br", "1c", 0.5, 0, 0.7771]]}}, "values": {"formation_energy_eV_per_atom": -2.16, "energy_above_hull_meV_per_atom": 8, "cohesive_energy_eV_per_atom": 5.15, "band_gap_eV": 2.47, "gap_is_direct": false, "least_direct_gap_eV": 2.54, "density_g_per_cm3": 4.64, "volume_Å3_per_atom": 26.45, "magnetic_order": "none", "dimensions_of_bonding": 2, "is_polar": true, "nearest_neighbours_Å": {"Sc–S": 2.59, "Lu–S": 2.62, "Sc–Br": 2.66, "Lu–Br": 2.73}, "neighbours": {"Lu": "4 S (2 at 2.62 and 2 at 2.66 Å) and 2 Br at 2.73 Å [LuS₄Br₂ octahedron, angles 84 to 96°]", "Sc": "4 S (2 at 2.59 and 2 at 2.60 Å) and 2 Br at 2.66 Å [ScS₄Br₂ octahedron, angles 86 to 96°]", "S1": "2 Sc at 2.59 Å and 2 Lu at 2.62 Å", "S2": "2 Sc at 2.60 Å and 2 Lu at 2.66 Å", "Br1": "2 Sc at 2.66 Å (92° apart)", "Br2": "2 Lu at 2.73 Å (89° apart)"}, "shortest_distances_of_other_pairs_Å": {"Lu–Lu": 3.84, "Sc–Sc": 3.84, "Lu–Sc": 3.85}, "lowest_mixture_of_other_formulas": [{"formula": "LuSBr", "space_group": "Pmmn", "share_of_atoms": 0.5, "formation_energy_eV_per_atom": -2.229, "structure_is_from": "the Materials Project"}, {"formula": "ScSBr", "space_group": "Pmmn", "share_of_atoms": 0.5, "formation_energy_eV_per_atom": -2.107, "structure_is_by_analogy": true}], "energy_above_that_mixture_meV_per_atom": 8}, "notes_on_the_results": {"notes": ["Through its 4 S and 2 Br, Lu shares edges with 2 Lu and 4 Sc, and corners with 2 Lu (Lu–S–Lu 164°). Through its 4 S and 2 Br, Sc shares edges with 4 Lu and 2 Sc, and corners with 2 Sc (Sc–S–Sc 168°).", "The strongest bonds, judged by their lengths, form layers, and the shortest contact between those is Br–Br at 3.84 Å.", "The formation energy is relative to hcp Lu (ferromagnetic in r²SCAN+rVV10, unlike the real metal; the moments lower that metal by about 25 meV per Lu atom), hcp Sc (ferromagnetic in r²SCAN+rVV10, unlike the real metal; the moments lower that metal by about 40 meV per Sc atom), orthorhombic S₈ and solid Br₂.", "No moments survive from a start with parallel spins.", "The band gap is indirect, from Γ to the zone-boundary point k = (0.5, 0, 0). The least direct gap lies at Γ. Here k is in the reciprocal axes of the conventional cell."]}, "run_times": {"relaxation_and_ground_state": ["The learned potential PET-MAD, first guess at the structure, which DFT may not use (6 atoms): 10 s on 4 vCPUs (AMD EPYC).", "r²SCAN+rVV10 single point (6 atoms, 60 k-points, spin-polarised): 13 s on 4 vCPUs (Intel Xeon).", "r²SCAN+rVV10 relaxation (6 atoms, 60 k-points, 8 steps): 21 s on 4 vCPUs (AMD EPYC).", "r²SCAN+rVV10 relaxation (6 atoms, 240 k-points, 2 steps): 9 s on 16 vCPUs (Intel Xeon).", "r²SCAN+rVV10 single point with band energies, 2 runs (6 atoms, 60 k-points): 8 s (bands at 8 k-points) and 16 s (bands at 88 k-points) on 4 vCPUs (Intel Xeon).", "Together these used 6.9 vCPU-minutes."]}}